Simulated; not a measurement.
{"series": "Core levels after adsorption of fluorinating gases on amorphous HfO₂ with 6.7 OH per nm²", "what_changes": "the gas", "about": "These values are gathered from the members' own records, and the series may have further members that aren't given here. A pair of members is compared in the methods that have both. The methods disagree on it if two put it in opposite orders, each by more than any stated margin, and it's otherwise too close to tell if one is within that margin. Signs are counted likewise. A percentage is null where the mean size is within the margin. Agreement between methods doesn't show that they're right.", "quantities": [{"quantity": "F 1s binding energy from the clean face's vacuum level, in eV", "methods_and_checks": ["Plane-wave PAW DFT in VASP 6.6.1, as the difference of total energies with and without a core hole, corrected on a surface for the hole's periodic images. Each functional takes the same structure, which r²SCAN+rVV10 in our DFT code relaxed, mostly from a learned potential's proposal. Each element's binding energies are tied to one measured line, so the functionals' agreement on their size shows little, and it's their changes between members that test them. The runs have a frozen core, and on our test molecules r²SCAN's 2p shifts of Al, Si, P and S were on average 6 to 7% larger than all-electron PySCF's, by up to 0.6 eV, and some metals' were off by as large a share or more. A small shift whose initial- and final-state parts nearly cancel can be off by a larger one. A member with unlike atoms of an element gives the sort that its note names. Unless the quantity names an element, that atom can be of another element from one member to the next, as the one that binds comes first. Outside metals each face has its own zero, its vacuum level, so a change of binding energy between faces includes that of their potentials, and spectra wouldn't show it as it stands. Members can differ in their site and coverage, and their own records have the known errors."], "members": [{"member": "HF", "note": "1s of F in HF, bonded to H; its own record has a doubt; its sort is unchecked against measurements", "r²SCAN": 689.26, "HSE06": 689.19, "PBEsol": 689.28}, {"member": "SF4", "note": "1s of F in SF4, bonded to S, and to Hf of the surface; its sort is unchecked against measurements", "r²SCAN": 690.09, "HSE06": 690.05, "PBEsol": 690.0}, {"member": "ClF3", "note": "1s of F in ClF3, bonded to Cl, and to Hf of the surface; its own record has a doubt; its sort is unchecked against measurements. Its energy was slow to settle, probably as electrons drifted into a level that the hole pulls down, so every functional's value may include some or all of that transfer.", "r²SCAN": 689.05, "HSE06": 689.0, "PBEsol": 689.08}, {"member": "XeF2", "note": "1s of F in XeF2, bonded to Xe, and to Hf of the surface; its own record has a doubt; its sort is unchecked against measurements. Its energy was slow to settle, probably as electrons drifted into a level that the hole pulls down, so every functional's value may include some or all of that transfer. Its values, but for PBEsol's, are from a second start, which stops sooner, with less transfer of electrons, and where a transfer is real the first may be the better.", "HSE06": 690.26, "PBEsol": 690.16}]}, {"quantity": "shift of the named atom's line from the free molecule's, in eV", "methods_and_checks": ["Plane-wave PAW DFT in VASP 6.6.1, as the difference of total energies with and without a core hole, corrected on a surface for the hole's periodic images. Each functional takes the same structure, which r²SCAN+rVV10 in our DFT code relaxed, mostly from a learned potential's proposal. Each element's binding energies are tied to one measured line, so the functionals' agreement on their size shows little, and it's their changes between members that test them. The runs have a frozen core, and on our test molecules r²SCAN's 2p shifts of Al, Si, P and S were on average 6 to 7% larger than all-electron PySCF's, by up to 0.6 eV, and some metals' were off by as large a share or more. A small shift whose initial- and final-state parts nearly cancel can be off by a larger one. A member with unlike atoms of an element gives the sort that its note names. Unless the quantity names an element, that atom can be of another element from one member to the next, as the one that binds comes first. Outside metals each face has its own zero, its vacuum level, so a change of binding energy between faces includes that of their potentials, and spectra wouldn't show it as it stands. Members can differ in their site and coverage, and their own records have the known errors."], "members": [{"member": "HF", "note": "1s of F in HF, bonded to H; counted from free HF's F bonded to H; its own record has a doubt; its sort is unchecked against measurements", "r²SCAN": -5.05, "HSE06": -5.12, "PBEsol": -5.03}, {"member": "SF4", "note": "1s of F in SF4, bonded to S, and to Hf of the surface; counted from free SF4's F bonded to S (the one at 692.80 eV in r²SCAN, 1.66 Å from its heavy neighbour); its sort is unchecked against measurements", "r²SCAN": -2.7, "HSE06": -2.7, "PBEsol": -2.81}, {"member": "ClF3", "note": "2p3/2 of Cl in ClF3, bonded to 3 F, and to O of the surface; counted from free ClF3's Cl bonded to 3 F; its own record has a doubt; its sort is unchecked against measurements. Its energy was slow to settle, probably as electrons drifted into a level that the hole pulls down, so every functional's value may include some or all of that transfer. Its values, but for PBEsol's, are from a second start, which stops sooner, with less transfer of electrons, and where a transfer is real the first may be the better.", "r²SCAN": -4.7, "HSE06": -4.44, "PBEsol": -4.73}, {"member": "XeF2", "note": "1s of F in XeF2, bonded to Xe, and to Hf of the surface; counted from free XeF2's F bonded to Xe; its own record has a doubt; its sort is unchecked against measurements. Its energy was slow to settle, probably as electrons drifted into a level that the hole pulls down, so every functional's value may include some or all of that transfer. Its values, but for PBEsol's, are from a second start, which stops sooner, with less transfer of electrons, and where a transfer is real the first may be the better.", "HSE06": -0.96, "PBEsol": -1.31}]}, {"quantity": "shift from the substrate's own line, of a surface atom that the species has changed, in eV", "methods_and_checks": ["Plane-wave PAW DFT in VASP 6.6.1, as the difference of total energies with and without a core hole, corrected on a surface for the hole's periodic images. Each functional takes the same structure, which r²SCAN+rVV10 in our DFT code relaxed, mostly from a learned potential's proposal. Each element's binding energies are tied to one measured line, so the functionals' agreement on their size shows little, and it's their changes between members that test them. The runs have a frozen core, and on our test molecules r²SCAN's 2p shifts of Al, Si, P and S were on average 6 to 7% larger than all-electron PySCF's, by up to 0.6 eV, and some metals' were off by as large a share or more. A small shift whose initial- and final-state parts nearly cancel can be off by a larger one. A member with unlike atoms of an element gives the sort that its note names. Unless the quantity names an element, that atom can be of another element from one member to the next, as the one that binds comes first. Outside metals each face has its own zero, its vacuum level, so a change of binding energy between faces includes that of their potentials, and spectra wouldn't show it as it stands. Members can differ in their site and coverage, and their own records have the known errors."], "members": [{"member": "HF", "note": "1s of surface O bonded to 2 H and Hf; its own record has a doubt; its sort is unchecked against measurements", "r²SCAN": 1.69, "HSE06": 1.66, "PBEsol": 1.52}, {"member": "NF3", "note": "4f7/2 of surface Hf bonded to 6 O, and to N of the species; its sort is unchecked against measurements", "r²SCAN": 0.27, "HSE06": 0.3, "PBEsol": 0.25}, {"member": "SF4", "note": "4f7/2 of surface Hf bonded to 6 O, and to F of the species; its sort is unchecked against measurements", "r²SCAN": 0.35, "HSE06": 0.37, "PBEsol": 0.33}, {"member": "ClF3", "note": "4f7/2 of surface Hf bonded to 7 O, and to F of the species; its sort is unchecked against measurements", "r²SCAN": 0.57, "HSE06": 0.6, "PBEsol": 0.53}, {"member": "XeF2", "note": "4f7/2 of surface Hf bonded to 6 O, and to F of the species; its sort is unchecked against measurements", "r²SCAN": 0.42, "HSE06": 0.45, "PBEsol": 0.4}], "agreement": {"margin": 0.1, "all methods": {"on_each_member's_sign": {"agree": 5, "disagree": 0}, "on_each_pair's_order": {"agree": 8, "disagree": 0, "too_close_to_tell": 2}}, "HSE06 against r²SCAN": {"on_each_member's_sign": {"agree": 5, "disagree": 0}, "on_each_pair's_order": {"agree": 8, "disagree": 0, "too_close_to_tell": 2}, "mean_difference": 0.016, "mean_absolute_difference_as_percent_of_the_mean_size": 4.2, "mean_absolute_difference_in_changes_between_members_as_percent_of_their_mean_size": 4.2}, "PBEsol against r²SCAN": {"on_each_member's_sign": {"agree": 5, "disagree": 0}, "on_each_pair's_order": {"agree": 8, "disagree": 0, "too_close_to_tell": 2}, "mean_difference": -0.054, "mean_absolute_difference_as_percent_of_the_mean_size": 8.2, "mean_absolute_difference_in_changes_between_members_as_percent_of_their_mean_size": 10.5}}}]}